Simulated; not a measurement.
{"formula": "LaNiAuGe2", "space_group": "I-4m2", "property": "relaxed structure and formation energy", "method": {"name": "r²SCAN", "program": "our DFT code", "known_error": "On alloys and other crystals with few anions or none in our tests, it missed measured formation enthalpies by 0.05 eV per atom and volumes by 1.5% on average. Its competing phases and elements may have used any of our builds. Put on one zero, their energies agreed within 0.13 meV per atom in nine of ten, but about one magnetic run in fifty ended in another state."}, "notes": ["A learned potential took the relaxation's first steps, and DFT finished it. No distortion of lower symmetry was looked for, except any that an order of spins or orbitals brings, so the crystal may be unstable against one.", "The values with spin–orbit coupling rest on a further run, with no atom moved. All the others leave it out. In our tests on six compounds, our DFT code and VASP differed by 0.01 eV per atom on average in the coupling's effect on the formation energy.", "The hull is built from a list of measured and predicted phases of these elements, in the same method. Most of those were relaxed by a learned potential and then loosely by DFT, which in a few left the potential's cell as it was.", "In our tests the cohesive energies of 22 transition metals missed by 0.4 eV per atom on average, and a compound carries its elements' errors in proportion.", "The states at the Fermi level are averaged over about 0.1 eV.", "The formation energy is relative to double hcp La, ferromagnetic fcc Ni, fcc Au and diamond Ge."], "values": {"formation_energy_eV_per_atom": -0.623, "energy_above_hull_meV_per_atom": 101, "cohesive_energy_eV_per_atom": 4.58, "band_gap_eV": 0.0, "states_at_fermi_level_per_eV_per_atom": 0.43, "unenhanced_sommerfeld_coefficient_mJ_per_K2_per_mol_of_atoms": 1.01, "density_g_per_cm3": 9.38, "volume_Å3_per_atom": 19.12, "magnetic_order": "none", "formation_energy_with_spin_orbit_eV_per_atom": -0.636, "band_gap_with_spin_orbit_eV": 0.0, "states_at_fermi_level_with_spin_orbit_per_eV_per_atom": 0.44, "dimensions_of_bonding": 3, "is_polar": false, "nearest_neighbours_Å": {"Au–Ge": 2.52, "Ni–Ge": 2.52, "La–Ge": 3.31}, "neighbours": {"La": "8 Ge at 3.31 Å, 4 Ni at 3.35 Å and 4 Au at 3.35 Å [2 more Ge at 3.86 Å]", "Ni": "4 Ge at 2.52 Å, 4 Au at 3.05 Å and 4 La at 3.35 Å", "Au": "4 Ge at 2.52 Å, 4 Ni at 3.05 Å and 4 La at 3.35 Å", "Ge": "2 Ni at 2.52 Å, 2 Au at 2.52 Å, 1 Ge at 2.53 Å and 4 La at 3.31 Å [1 more La at 3.86 Å]"}, "lowest_mixture_of_other_formulas": [{"formula": "LaAuGe", "space_group": "P6_3mc", "share_of_atoms": 0.6, "formation_energy_eV_per_atom": -0.977, "structure_is_from": "the Materials Project"}, {"formula": "NiGe", "space_group": "Pnma", "share_of_atoms": 0.4, "formation_energy_eV_per_atom": -0.263, "structure_is_from": "the Materials Project"}], "energy_above_that_mixture_meV_per_atom": 68}, "structure": {"cell": {"a": 4.319, "c": 10.251}, "sites": [["La", "2a", 0, 0, 0], ["Ni", "2c", 0, 0.5, 0.25], ["Au", "2d", 0, 0.5, 0.75], ["Ge", "4e", 0, 0, 0.3765]], "relaxed_in": "r²SCAN", "before_relaxation": {"source": "a guess, made by putting other elements into a known structure and scaling its cell", "space_group": "I-4m2", "cell": {"a": 4.264, "c": 10.733}, "sites": [["La", "2a", 0, 0, 0], ["Ni", "2c", 0, 0.5, 0.25], ["Au", "2d", 0, 0.5, 0.75], ["Ge", "4e", 0, 0, 0.3771]]}}, "notes_on_the_results": {"notes": ["The crystal lies 101 meV per atom above another structure of this formula, one built by analogy with a form of LaNiCuGe₂, in space group P4/nmm. That structure has a formation energy of −0.725 eV per atom and 18.7 Å³ per atom, and is listed with 10 atoms in its primitive cell. On its own mesh of k-points, that structure's gap is zero in r²SCAN.", "No lower state came from starting with parallel or opposed spins."]}, "run_times": {"relaxation_and_ground_state": ["The learned potential PET-OMat, first guess at the structure, which DFT may not use (5 atoms): 8 s on 4 vCPUs (AMD EPYC).", "Our DFT code, r²SCAN single point, 11 runs: from 9 s (5 atoms, 432 k-points, light settings) to 50 s (10 atoms, 216 k-points, spin-polarised, light settings) on 4 vCPUs (Intel Xeon), summing to 3.5 min.", "Our DFT code, r²SCAN single point (10 atoms, 256 k-points, spin-polarised, light settings): 47 s on 16 vCPUs (Intel Xeon).", "Our DFT code, r²SCAN relaxation, 2 runs (5 atoms): 17 s (400 k-points, 5 steps) and 23 s (972 k-points, 4 steps) on 4 vCPUs (Intel Xeon).", "Our DFT code, r²SCAN single point with band energies (5 atoms, 512 k-points, bands at 199 k-points): 36 s on 4 vCPUs (Intel Xeon).", "Our DFT code, r²SCAN single point with density of states (5 atoms, 243 k-points, 1,944-point k-mesh for the density of states): 55 s on 4 vCPUs (Intel Xeon).", "Our DFT code, r²SCAN+SOC single point with density of states (5 atoms, 243 k-points, 1,944-point k-mesh for the density of states): 22 s on 16 vCPUs (Intel Xeon).", "Together these used 42 vCPU-minutes."]}}